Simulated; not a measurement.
{"material": "amorphous Al₀.₈Hf₀.₂O₀.₉₇N₀.₄₂ on GaN", "family": "amorphous insulators on GaN and silicon carbide", "design": {"channel": "GaN", "host": "Al", "guest": "Hf", "share": 0.2, "nitrogen": 0.3}, "what": "one periodic stack of amorphous Al₀.₈Hf₀.₂O₀.₉₇N₀.₄₂ and GaN(0001), with two interfaces", "formula": "Al43Ga120Hf11H18N145O58", "method": "Quenched from the melt with the learned potential PET-MAD, and partly relaxed in r²SCAN with the channel's inner planes held. The barriers use this stack's line-up, HSE06 edges for the channel, and dielectric-dependent PBE0 edges for the vibrating glass. The channel is two mirrored halves, whose backs are capped with hydrogen and face each other across a gap.", "check_against_measurements": {"summary": "Barriers for holes were compared with 18 photoemission values from three groups, mostly of simple oxides on GaN. A change of insulator within one group's values was 0.63 eV off, against 1.03 eV for predicting no change, but among the metal oxides alone it was hardly better than predicting no change. Barriers for electrons failed the same check (1.6 eV off, no better than no change), and oxynitrides, the interface's own dipole and the other properties are unchecked.", "properties": {"barrier for holes": {"bar": "missed, with an error in a change of 0.63 eV, where 0.5 was allowed and predicting no change gives 1.03", "least_change_taken_as_resolved": "0.65 eV"}}, "failed": {"barrier for electrons": "an error in a change of 1.63 eV, against a bar of 0.50 and 1.60 for predicting no change"}}, "known_limit": "Against 12 measured cases on GaN and SiC, ten of this method's conduction edges were within about 0.8 eV, as often high as low. MgO's was about 3 eV too low, and that of an oxide of Al and Ti 1.5 eV too high. So a change in the barrier for electrons between insulators was no better than predicting none.", "caveats": ["By our own rule, a cell is partly crystallised if its cations' strongest Bragg peak is over half a perfect crystal's. Glassy ones have 0.15 to 0.4 of it, and some lie between.", "The hybrid's gaps of these glasses can miss those of real films by about 2 eV either way. Silica's is 9.9 eV against a measured 8.9 (Afanas'ev and Stesmans, 2000), and MgO's barriers on GaN are 2.3 eV for holes and 0.1 for electrons, against a measured 1.2 and 2.8 (Supardan and colleagues, 2019)."], "against_photoemission": "This very pair wasn't compared. In the check's Al₂O₃ on GaN, the insulator's conduction edge over the channel's valence edge is 0.13 eV above the median of 3 series of measurements (whose values span 0.8 eV), and the barrier for holes is within 0.1 eV of the median of 2 series of measurements (whose values span 0.8 eV). Nitrogen moves the valence edge, and this design may miss by another amount.", "quench_ps": 13.8, "partly_crystallised": false, "strongest_bragg_peak_of_the_cations": 0.324, "barriers_ev": {"electrons": 1.505, "holes": 0.471}, "r2scan_gap_at_one_k_point_ev": 1.248, "largest_force_left_ev_angstrom": 0.109, "structure_from_learned_potential": {"lattice_angstrom": [[9.567, 5.524, 0.0], [-9.567, 5.524, 0.0], [0.0, 0.0, 45.767]], "sites_fractional": [["Ga", 0.0137, 0.5038, 0.6133], ["Ga", 0.1803, 0.8399, 0.6124], ["Ga", 0.007, 0.0015, 0.6127], ["Ga", 0.1802, 0.3366, 0.6124], ["Ga", 0.343, 0.6698, 0.6108], ["Ga", 0.3417, 0.1699, 0.6112], ["Ga", 0.5172, 0.5043, 0.6126], ["Ga", 0.6746, 0.8333, 0.6107], ["Ga", 0.5108, 0.0025, 0.6127], ["Ga", 0.675, 0.3308, 0.6167], ["Ga", 0.8424, 0.6659, 0.614], ["Ga", 0.8483, 0.1658, 0.6132], ["N", 0.1751, 0.6707, 0.5981], ["N", 0.3452, 0.0054, 0.5984], ["N", 0.1731, 0.1666, 0.5984], ["N", 0.3484, 0.5043, 0.5988], ["N", 0.5076, 0.8363, 0.5982], ["N", 0.512, 0.3344, 0.5993], ["N", 0.6788, 0.6666, 0.5984], ["N", 0.8427, 0.0004, 0.5973], ["N", 0.6786, 0.1685, 0.6002], ["N", 0.8409, 0.4977, 0.6004], ["N", 0.0076, 0.834, 0.6001], ["N", 0.0124, 0.3375, 0.5987], ["Ga", 0.1669, 0.6667, 0.5559], ["Ga", 0.3348, 0.0006, 0.5559], ["Ga", 0.1668, 0.1664, 0.5559], ["Ga", 0.3352, 0.5002, 0.5561], ["Ga", 0.5009, 0.8341, 0.5558], ["Ga", 0.5023, 0.3336, 0.5565], ["Ga", 0.6682, 0.6663, 0.556], ["Ga", 0.8347, 0.0007, 0.5556], ["Ga", 0.6685, 0.1677, 0.5571], ["Ga", 0.8337, 0.4991, 0.5572], ["Ga", 0.0003, 0.8332, 0.5567], ["Ga", 0.0012, 0.3339, 0.5564], ["N", 0.0, 0.5, 0.5423], ["N", 0.1667, 0.8333, 0.5423], ["N", 0.0, 0.0, 0.5423], ["N", 0.1667, 0.3333, 0.5423], ["N", 0.3333, 0.6667, 0.5423], ["N", 0.3333, 0.1667, 0.5423], ["N", 0.5, 0.5, 0.5423], ["N", 0.6667, 0.8333, 0.5423], ["N", 0.5, 0.0, 0.5423], ["N", 0.6667, 0.3333, 0.5423], ["N", 0.8333, 0.6667, 0.5423], ["N", 0.8333, 0.1667, 0.5423], ["Ga", 0.0, 0.5, 0.4996], ["Ga", 0.1667, 0.8333, 0.4996], ["Ga", 0.0, 0.0, 0.4996], ["Ga", 0.1667, 0.3333, 0.4996], ["Ga", 0.3333, 0.6667, 0.4996], ["Ga", 0.3333, 0.1667, 0.4996], ["Ga", 0.5, 0.5, 0.4996], ["Ga", 0.6667, 0.8333, 0.4996], ["Ga", 0.5, 0.0, 0.4996], ["Ga", 0.6667, 0.3333, 0.4996], ["Ga", 0.8333, 0.6667, 0.4996], ["Ga", 0.8333, 0.1667, 0.4996], ["N", 0.1667, 0.6667, 0.4856], ["N", 0.3333, 1.0, 0.4856], ["N", 0.1667, 0.1667, 0.4856], ["N", 0.3333, 0.5, 0.4856], ["N", 0.5, 0.8333, 0.4856], ["N", 0.5, 0.3333, 0.4856], ["N", 0.6667, 0.6667, 0.4856], ["N", 0.8333, 1.0, 0.4856], ["N", 0.6667, 0.1667, 0.4856], ["N", 0.8333, 0.5, 0.4856], ["N", 0.0, 0.8333, 0.4856], ["N", 1.0, 0.3333, 0.4856], ["Ga", 0.1667, 0.6667, 0.4428], ["Ga", 0.3333, 1.0, 0.4428], ["Ga", 0.1667, 0.1667, 0.4428], ["Ga", 0.3333, 0.5, 0.4428], ["Ga", 0.5, 0.8333, 0.4428], ["Ga", 0.5, 0.3333, 0.4428], ["Ga", 0.6667, 0.6667, 0.4428], ["Ga", 0.8333, 1.0, 0.4428], ["Ga", 0.6667, 0.1667, 0.4428], ["Ga", 0.8333, 0.5, 0.4428], ["Ga", 0.0, 0.8333, 0.4428], ["Ga", 1.0, 0.3333, 0.4428], ["N", 0.0, 0.5, 0.4288], ["N", 0.1667, 0.8333, 0.4288], ["N", 0.0, 0.0, 0.4288], ["N", 0.1667, 0.3333, 0.4288], ["N", 0.3333, 0.6667, 0.4288], ["N", 0.3333, 0.1667, 0.4288], ["N", 0.5, 0.5, 0.4288], ["N", 0.6667, 0.8333, 0.4288], ["N", 0.5, 0.0, 0.4288], ["N", 0.6667, 0.3333, 0.4288], ["N", 0.8333, 0.6667, 0.4288], ["N", 0.8333, 0.1667, 0.4288], ["Ga", 0.0, 0.5, 0.3861], ["Ga", 0.1667, 0.8333, 0.3861], ["Ga", 0.0, 0.0, 0.3861], ["Ga", 0.1667, 0.3333, 0.3861], ["Ga", 0.3333, 0.6667, 0.3861], ["Ga", 0.3333, 0.1667, 0.3861], ["Ga", 0.5, 0.5, 0.3861], ["Ga", 0.6667, 0.8333, 0.3861], ["Ga", 0.5, 0.0, 0.3861], ["Ga", 0.6667, 0.3333, 0.3861], ["Ga", 0.8333, 0.6667, 0.3861], ["Ga", 0.8333, 0.1667, 0.3861], ["N", 0.1667, 0.6667, 0.3721], ["N", 0.3333, 1.0, 0.3721], ["N", 0.1667, 0.1667, 0.3721], ["N", 0.3333, 0.5, 0.3721], ["N", 0.5, 0.8333, 0.3721], ["N", 0.5, 0.3333, 0.3721], ["N", 0.6667, 0.6667, 0.3721], ["N", 0.8333, 1.0, 0.3721], ["N", 0.6667, 0.1667, 0.3721], ["N", 0.8333, 0.5, 0.3721], ["N", 0.0, 0.8333, 0.3721], ["N", 1.0, 0.3333, 0.3721], ["H", 0.3333, 1.0, 0.3498], ["H", 0.1667, 0.1667, 0.3498], ["H", 0.3333, 0.5, 0.3498], ["H", 0.5, 0.8333, 0.3498], ["H", 0.6667, 0.6667, 0.3498], ["H", 0.6667, 0.1667, 0.3498], ["H", 0.8333, 0.5, 0.3498], ["H", 0.0, 0.8333, 0.3498], ["H", 1.0, 0.3333, 0.3498], ["Ga", 0.9949, 0.5013, 0.0022], ["Ga", 0.1594, 0.8307, 0.9966], ["Ga", 0.9984, 0.0027, 0.0011], ["Ga", 0.1627, 0.3376, 0.0008], ["Ga", 0.3339, 0.6763, 0.0008], ["Ga", 0.3259, 0.1629, 0.9996], ["Ga", 0.4948, 0.5035, 0.0011], ["Ga", 0.6679, 0.8392, 0.0006], ["Ga", 0.5045, 0.0022, 0.9998], ["Ga", 0.6624, 0.3322, 0.9991], ["Ga", 0.8259, 0.6677, 0.0011], ["Ga", 0.8322, 0.1729, 0.9979], ["N", 0.1621, 0.6693, 0.0139], ["N", 0.3304, 0.9951, 0.0122], ["N", 0.1623, 0.1702, 0.0143], ["N", 0.3284, 0.5041, 0.0145], ["N", 0.5036, 0.8373, 0.0152], ["N", 0.4942, 0.3338, 0.0138], ["N", 0.6633, 0.6709, 0.0144], ["N", 0.8328, 0.0058, 0.0133], ["N", 0.6677, 0.1696, 0.0145], ["N", 0.8271, 0.5015, 0.0143], ["N", 0.9968, 0.8343, 0.0135], ["N", 0.9958, 0.3349, 0.0144], ["Ga", 0.1664, 0.6678, 0.0566], ["Ga", 0.333, 0.9988, 0.0557], ["Ga", 0.1667, 0.1676, 0.0569], ["Ga", 0.3327, 0.5005, 0.0569], ["Ga", 0.5008, 0.8341, 0.0572], ["Ga", 0.4995, 0.333, 0.0564], ["Ga", 0.6663, 0.6673, 0.0571], ["Ga", 0.8332, 0.0013, 0.0565], ["Ga", 0.6672, 0.1671, 0.0566], ["Ga", 0.8318, 0.4996, 0.0569], ["Ga", 0.0005, 0.8334, 0.0565], ["Ga", 0.9991, 0.3328, 0.0569], ["N", 0.0, 0.5, 0.0707], ["N", 0.1667, 0.8333, 0.0707], ["N", 0.0, 0.0, 0.0707], ["N", 0.1667, 0.3333, 0.0707], ["N", 0.3333, 0.6667, 0.0707], ["N", 0.3333, 0.1667, 0.0707], ["N", 0.5, 0.5, 0.0707], ["N", 0.6667, 0.8333, 0.0707], ["N", 0.5, 0.0, 0.0707], ["N", 0.6667, 0.3333, 0.0707], ["N", 0.8333, 0.6667, 0.0707], ["N", 0.8333, 0.1667, 0.0707], ["Ga", 0.0, 0.5, 0.1135], ["Ga", 0.1667, 0.8333, 0.1135], ["Ga", 0.0, 0.0, 0.1135], ["Ga", 0.1667, 0.3333, 0.1135], ["Ga", 0.3333, 0.6667, 0.1135], ["Ga", 0.3333, 0.1667, 0.1135], ["Ga", 0.5, 0.5, 0.1135], ["Ga", 0.6667, 0.8333, 0.1135], ["Ga", 0.5, 0.0, 0.1135], ["Ga", 0.6667, 0.3333, 0.1135], ["Ga", 0.8333, 0.6667, 0.1135], ["Ga", 0.8333, 0.1667, 0.1135], ["N", 0.1667, 0.6667, 0.1275], ["N", 0.3333, 1.0, 0.1275], ["N", 0.1667, 0.1667, 0.1275], ["N", 0.3333, 0.5, 0.1275], ["N", 0.5, 0.8333, 0.1275], ["N", 0.5, 0.3333, 0.1275], ["N", 0.6667, 0.6667, 0.1275], ["N", 0.8333, 1.0, 0.1275], ["N", 0.6667, 0.1667, 0.1275], ["N", 0.8333, 0.5, 0.1275], ["N", 0.0, 0.8333, 0.1275], ["N", 1.0, 0.3333, 0.1275], ["Ga", 0.1667, 0.6667, 0.1702], ["Ga", 0.3333, 1.0, 0.1702], ["Ga", 0.1667, 0.1667, 0.1702], ["Ga", 0.3333, 0.5, 0.1702], ["Ga", 0.5, 0.8333, 0.1702], ["Ga", 0.5, 0.3333, 0.1702], ["Ga", 0.6667, 0.6667, 0.1702], ["Ga", 0.8333, 1.0, 0.1702], ["Ga", 0.6667, 0.1667, 0.1702], ["Ga", 0.8333, 0.5, 0.1702], ["Ga", 0.0, 0.8333, 0.1702], ["Ga", 1.0, 0.3333, 0.1702], ["N", 0.0, 0.5, 0.1842], ["N", 0.1667, 0.8333, 0.1842], ["N", 0.0, 0.0, 0.1842], ["N", 0.1667, 0.3333, 0.1842], ["N", 0.3333, 0.6667, 0.1842], ["N", 0.3333, 0.1667, 0.1842], ["N", 0.5, 0.5, 0.1842], ["N", 0.6667, 0.8333, 0.1842], ["N", 0.5, 0.0, 0.1842], ["N", 0.6667, 0.3333, 0.1842], ["N", 0.8333, 0.6667, 0.1842], ["N", 0.8333, 0.1667, 0.1842], ["Ga", 0.0, 0.5, 0.227], ["Ga", 0.1667, 0.8333, 0.227], ["Ga", 0.0, 0.0, 0.227], ["Ga", 0.1667, 0.3333, 0.227], ["Ga", 0.3333, 0.6667, 0.227], ["Ga", 0.3333, 0.1667, 0.227], ["Ga", 0.5, 0.5, 0.227], ["Ga", 0.6667, 0.8333, 0.227], ["Ga", 0.5, 0.0, 0.227], ["Ga", 0.6667, 0.3333, 0.227], ["Ga", 0.8333, 0.6667, 0.227], ["Ga", 0.8333, 0.1667, 0.227], ["N", 0.1667, 0.6667, 0.241], ["N", 0.3333, 1.0, 0.241], ["N", 0.1667, 0.1667, 0.241], ["N", 0.3333, 0.5, 0.241], ["N", 0.5, 0.8333, 0.241], ["N", 0.5, 0.3333, 0.241], ["N", 0.6667, 0.6667, 0.241], ["N", 0.8333, 1.0, 0.241], ["N", 0.6667, 0.1667, 0.241], ["N", 0.8333, 0.5, 0.241], ["N", 0.0, 0.8333, 0.241], ["N", 1.0, 0.3333, 0.241], ["H", 0.3333, 1.0, 0.2633], ["H", 0.1667, 0.1667, 0.2633], ["H", 0.3333, 0.5, 0.2633], ["H", 0.5, 0.8333, 0.2633], ["H", 0.6667, 0.6667, 0.2633], ["H", 0.6667, 0.1667, 0.2633], ["H", 0.8333, 0.5, 0.2633], ["H", 0.0, 0.8333, 0.2633], ["H", 1.0, 0.3333, 0.2633], ["Hf", 0.4771, 0.3217, 0.9453], ["Al", 0.2158, 0.322, 0.7196], ["N", 0.458, 0.7228, 0.8075], ["Hf", 0.0641, 0.0149, 0.7501], ["O", 0.2525, 0.5237, 0.8429], ["O", 0.0058, 0.0134, 0.6547], ["Al", 0.6245, 0.0499, 0.7762], ["Al", 0.8344, 0.2285, 0.8216], ["O", 0.1325, 0.0628, 0.9064], ["O", 0.7036, 0.8503, 0.9569], ["O", 0.2502, 0.8725, 0.8132], ["O", 0.0804, 0.8525, 0.7047], ["N", 0.4163, 0.0902, 0.7023], ["Hf", 0.2746, 0.7213, 0.8273], ["Al", 0.4634, 0.7317, 0.7681], ["O", 0.973, 0.4977, 0.9612], ["Al", 0.3012, 0.9994, 0.7879], ["Al", 0.2459, 0.7633, 0.9366], ["N", 0.6379, 0.3025, 0.9587], ["O", 0.9409, 0.5331, 0.8568], ["O", 0.0264, 0.6625, 0.7443], ["Al", 0.0508, 0.7885, 0.8561], ["Al", 0.0619, 0.2584, 0.7772], ["O", 0.8784, 0.401, 0.7115], ["N", 0.1179, 0.8122, 0.953], ["O", 0.4172, 0.4342, 0.8067], ["N", 0.2104, 0.2585, 0.7586], ["O", 0.917, 0.5643, 0.9104], ["O", 0.1508, 0.3771, 0.9599], ["O", 0.5517, 0.6489, 0.855], ["O", 0.4774, 0.8136, 0.6992], ["N", 0.3359, 0.4349, 0.9022], ["Hf", 0.8714, 0.3298, 0.6726], ["N", 0.71, 0.5514, 0.7148], ["Al", 0.9485, 0.6374, 0.946], ["O", 0.7255, 0.2254, 0.7623], ["Al", 0.8497, 0.6454, 0.7438], ["O", 0.6892, 0.1212, 0.7037], ["O", 0.6892, 0.8279, 0.6493], ["N", 0.2103, 0.3509, 0.6539], ["Al", 0.104, 0.5752, 0.7648], ["O", 0.8738, 0.8214, 0.7486], ["Al", 0.6555, 0.6693, 0.9429], ["O", 0.043, 0.9763, 0.7919], ["Al", 0.7848, 0.9085, 0.764], ["N", 0.2016, 0.8553, 0.6536], ["O", 0.0184, 0.2798, 0.8132], ["Hf", 0.3228, 0.5304, 0.9396], ["Al", 0.9067, 0.5472, 0.8146], ["O", 0.9112, 0.7089, 0.8281], ["Hf", 0.1059, 0.3301, 0.8558], ["N", 0.3526, 0.7143, 0.9609], ["O", 0.2259, 0.7285, 0.6994], ["N", 0.0377, 0.5095, 0.656], ["Al", 0.9678, 0.9653, 0.8814], ["O", 0.9334, 0.7857, 0.8847], ["Hf", 0.6341, 0.8601, 0.8338], ["Al", 0.6394, 0.9388, 0.7138], ["Al", 0.534, 0.4787, 0.7312], ["Al", 0.1947, 0.8075, 0.7334], ["O", 0.5409, 0.4845, 0.654], ["O", 0.3946, 0.3745, 0.7055], ["Al", 0.3674, 0.9076, 0.8778], ["N", 0.4936, 0.516, 0.9595], ["N", 0.1869, 0.7509, 0.8672], ["Al", 0.5015, 0.8505, 0.9381], ["Al", 0.5054, 0.5873, 0.8911], ["N", 0.2383, 0.9842, 0.7502], ["Al", 0.3661, 0.8279, 0.671], ["Al", 0.4201, 0.5601, 0.8272], ["Al", 0.9187, 0.8799, 0.8193], ["O", 0.6576, 0.5907, 0.9074], ["N", 0.3009, 0.1539, 0.959], ["Al", 0.6953, 0.5059, 0.6755], ["O", 0.4353, 0.2519, 0.9044], ["Al", 0.821, 0.9677, 0.6661], ["O", 0.522, 0.7123, 0.9183], ["Al", 0.4274, 0.133, 0.7412], ["Al", 0.3747, 0.3546, 0.6671], ["Al", 0.3652, 0.2996, 0.7829], ["Al", 0.9985, 0.3648, 0.9422], ["Al", 0.8569, 0.0207, 0.9442], ["O", 0.8801, 0.2097, 0.857], ["N", 0.6826, 0.3225, 0.6602], ["O", 0.8072, 0.5398, 0.7773], ["N", 0.8771, 0.1575, 0.654], ["Al", 0.2734, 0.2454, 0.8955], ["N", 0.8496, 0.1843, 0.9545], ["O", 0.3916, 0.0768, 0.8631], ["O", 0.5005, 0.9935, 0.6541], ["N", 0.3904, 0.8923, 0.9154], ["Hf", 0.7876, 0.5639, 0.8793], ["O", 0.5699, 0.0042, 0.9615], ["Al", 0.833, 0.1793, 0.8938], ["O", 0.0899, 0.9599, 0.8478], ["O", 0.3376, 0.1882, 0.6521], ["Hf", 0.8743, 0.2398, 0.7333], ["N", 0.6178, 0.9048, 0.7545], ["O", 0.8078, 0.659, 0.9591], ["O", 0.6941, 0.0577, 0.8119], ["O", 0.0226, 0.2707, 0.7019], ["O", 0.8693, 0.0339, 0.905], ["O", 0.6437, 0.3824, 0.8662], ["O", 0.4716, 0.0562, 0.7731], ["O", 0.1706, 0.5914, 0.9185], ["Al", 0.6695, 0.1693, 0.9427], ["O", 0.8409, 0.9239, 0.8506], ["Hf", 0.2311, 0.0284, 0.6824], ["Al", 0.5688, 0.1421, 0.6794], ["O", 0.9995, 0.3392, 0.9024], ["Al", 0.056, 0.1894, 0.671], ["O", 0.7962, 0.9533, 0.7033], ["N", 0.5133, 0.3211, 0.7581], ["O", 0.2476, 0.4963, 0.7043], ["O", 0.8511, 0.6385, 0.6558], ["O", 0.0801, 0.5909, 0.8029], ["N", 0.9185, 0.1003, 0.7583], ["Al", 0.6885, 0.3569, 0.7763], ["Al", 0.2623, 0.1066, 0.8428], ["Al", 0.065, 0.5812, 0.8881], ["O", 0.9951, 0.0024, 0.9594], ["Hf", 0.0441, 0.6975, 0.6756], ["O", 0.7864, 0.3558, 0.8112], ["N", 0.6681, 0.1685, 0.9024], ["O", 0.467, 0.8663, 0.8528], ["O", 0.7563, 0.8405, 0.8003], ["N", 0.206, 0.2272, 0.8579], ["N", 0.2883, 0.7078, 0.7537], ["Al", 0.1468, 0.0036, 0.9427], ["O", 0.3326, 0.67, 0.6516], ["O", 0.471, 0.6073, 0.7422], ["Al", 0.5501, 0.2159, 0.8829], ["Al", 0.2012, 0.5065, 0.6675], ["Al", 0.3505, 0.6605, 0.7197], ["O", 0.3243, 0.1508, 0.8064], ["O", 0.1516, 0.1453, 0.7011], ["O", 0.0376, 0.3925, 0.7589]]}, "structure_after_r2scan": {"lattice_angstrom": [[9.567, 5.524, 0.0], [-9.567, 5.524, 0.0], [0.0, 0.0, 45.767]], "sites_fractional": [["Ga", 0.0079, 0.4998, 0.6136], ["Ga", 0.1743, 0.8349, 0.613], ["Ga", 0.0014, 0.997, 0.6129], ["Ga", 0.1742, 0.3322, 0.6126], ["Ga", 0.3377, 0.6656, 0.6112], ["Ga", 0.3361, 0.1655, 0.6115], ["Ga", 0.5114, 0.4996, 0.6129], ["Ga", 0.6691, 0.8283, 0.6109], ["Ga", 0.505, 0.998, 0.6131], ["Ga", 0.6686, 0.326, 0.6169], ["Ga", 0.8365, 0.6608, 0.6142], ["Ga", 0.8421, 0.1607, 0.6133], ["N", 0.1704, 0.6667, 0.5983], ["N", 0.3396, 0.0012, 0.5987], ["N", 0.168, 0.1627, 0.5985], ["N", 0.3434, 0.5004, 0.5991], ["N", 0.5025, 0.8322, 0.5985], ["N", 0.5062, 0.3303, 0.5994], ["N", 0.6735, 0.6618, 0.5985], ["N", 0.8376, 0.9957, 0.5974], ["N", 0.6728, 0.1641, 0.6003], ["N", 0.8355, 0.4936, 0.6005], ["N", 0.0021, 0.8296, 0.6003], ["N", 0.0071, 0.3334, 0.5988], ["Ga", 0.1664, 0.6664, 0.5561], ["Ga", 0.3343, 0.0002, 0.5562], ["Ga", 0.1663, 0.1661, 0.5561], ["Ga", 0.3348, 0.5, 0.5563], ["Ga", 0.5003, 0.8338, 0.556], ["Ga", 0.5018, 0.3332, 0.5566], ["Ga", 0.6678, 0.6657, 0.5561], ["Ga", 0.8343, 0.0003, 0.5557], ["Ga", 0.6678, 0.1671, 0.5572], ["Ga", 0.8332, 0.4985, 0.5573], ["Ga", 0.9997, 0.8327, 0.5569], ["Ga", 0.0008, 0.3336, 0.5565], ["N", 0.0, 0.5, 0.5423], ["N", 0.1667, 0.8333, 0.5423], ["N", 0.0, 0.0, 0.5423], ["N", 0.1667, 0.3333, 0.5423], ["N", 0.3333, 0.6667, 0.5423], ["N", 0.3333, 0.1667, 0.5423], ["N", 0.5, 0.5, 0.5423], ["N", 0.6667, 0.8333, 0.5423], ["N", 0.5, 0.0, 0.5423], ["N", 0.6667, 0.3333, 0.5423], ["N", 0.8333, 0.6667, 0.5423], ["N", 0.8333, 0.1667, 0.5423], ["Ga", 0.0, 0.5, 0.4996], ["Ga", 0.1667, 0.8333, 0.4996], ["Ga", 0.0, 0.0, 0.4996], ["Ga", 0.1667, 0.3333, 0.4996], ["Ga", 0.3333, 0.6667, 0.4996], ["Ga", 0.3333, 0.1667, 0.4996], ["Ga", 0.5, 0.5, 0.4996], ["Ga", 0.6667, 0.8333, 0.4996], ["Ga", 0.5, 0.0, 0.4996], ["Ga", 0.6667, 0.3333, 0.4996], ["Ga", 0.8333, 0.6667, 0.4996], ["Ga", 0.8333, 0.1667, 0.4996], ["N", 0.1667, 0.6667, 0.4856], ["N", 0.3333, 1.0, 0.4856], ["N", 0.1667, 0.1667, 0.4856], ["N", 0.3333, 0.5, 0.4856], ["N", 0.5, 0.8333, 0.4856], ["N", 0.5, 0.3333, 0.4856], ["N", 0.6667, 0.6667, 0.4856], ["N", 0.8333, 1.0, 0.4856], ["N", 0.6667, 0.1667, 0.4856], ["N", 0.8333, 0.5, 0.4856], ["N", 0.0, 0.8333, 0.4856], ["N", 1.0, 0.3333, 0.4856], ["Ga", 0.1667, 0.6667, 0.4428], ["Ga", 0.3333, 1.0, 0.4428], ["Ga", 0.1667, 0.1667, 0.4428], ["Ga", 0.3333, 0.5, 0.4428], ["Ga", 0.5, 0.8333, 0.4428], ["Ga", 0.5, 0.3333, 0.4428], ["Ga", 0.6667, 0.6667, 0.4428], ["Ga", 0.8333, 1.0, 0.4428], ["Ga", 0.6667, 0.1667, 0.4428], ["Ga", 0.8333, 0.5, 0.4428], ["Ga", 0.0, 0.8333, 0.4428], ["Ga", 1.0, 0.3333, 0.4428], ["N", 0.0, 0.5, 0.4288], ["N", 0.1667, 0.8333, 0.4288], ["N", 0.0, 0.0, 0.4288], ["N", 0.1667, 0.3333, 0.4288], ["N", 0.3333, 0.6667, 0.4288], ["N", 0.3333, 0.1667, 0.4288], ["N", 0.5, 0.5, 0.4288], ["N", 0.6667, 0.8333, 0.4288], ["N", 0.5, 0.0, 0.4288], ["N", 0.6667, 0.3333, 0.4288], ["N", 0.8333, 0.6667, 0.4288], ["N", 0.8333, 0.1667, 0.4288], ["Ga", 0.0, 0.5, 0.3861], ["Ga", 0.1667, 0.8333, 0.3861], ["Ga", 0.0, 0.0, 0.3861], ["Ga", 0.1667, 0.3333, 0.3861], ["Ga", 0.3333, 0.6667, 0.3861], ["Ga", 0.3333, 0.1667, 0.3861], ["Ga", 0.5, 0.5, 0.3861], ["Ga", 0.6667, 0.8333, 0.3861], ["Ga", 0.5, 0.0, 0.3861], ["Ga", 0.6667, 0.3333, 0.3861], ["Ga", 0.8333, 0.6667, 0.3861], ["Ga", 0.8333, 0.1667, 0.3861], ["N", 0.1667, 0.6667, 0.3721], ["N", 0.3333, 1.0, 0.3721], ["N", 0.1667, 0.1667, 0.3721], ["N", 0.3333, 0.5, 0.3721], ["N", 0.5, 0.8333, 0.3721], ["N", 0.5, 0.3333, 0.3721], ["N", 0.6667, 0.6667, 0.3721], ["N", 0.8333, 1.0, 0.3721], ["N", 0.6667, 0.1667, 0.3721], ["N", 0.8333, 0.5, 0.3721], ["N", 0.0, 0.8333, 0.3721], ["N", 1.0, 0.3333, 0.3721], ["H", 0.3333, 1.0, 0.3498], ["H", 0.1667, 0.1667, 0.3498], ["H", 0.3333, 0.5, 0.3498], ["H", 0.5, 0.8333, 0.3498], ["H", 0.6667, 0.6667, 0.3498], ["H", 0.6667, 0.1667, 0.3498], ["H", 0.8333, 0.5, 0.3498], ["H", 0.0, 0.8333, 0.3498], ["H", 1.0, 0.3333, 0.3498], ["Ga", 0.9925, 0.5013, 0.0023], ["Ga", 0.1574, 0.8303, 0.9966], ["Ga", 0.9969, 0.0032, 0.0011], ["Ga", 0.1604, 0.3377, 0.0008], ["Ga", 0.3319, 0.6763, 0.0008], ["Ga", 0.3243, 0.1633, 0.9994], ["Ga", 0.4933, 0.5034, 0.0013], ["Ga", 0.6666, 0.8395, 0.0002], ["Ga", 0.5035, 0.002, 0.9995], ["Ga", 0.6595, 0.3324, 0.9988], ["Ga", 0.8244, 0.6684, 0.0012], ["Ga", 0.8312, 0.1744, 0.9976], ["N", 0.1601, 0.6693, 0.014], ["N", 0.3295, 0.9952, 0.012], ["N", 0.1607, 0.1707, 0.0144], ["N", 0.3263, 0.504, 0.0145], ["N", 0.5026, 0.8376, 0.0151], ["N", 0.4925, 0.3336, 0.014], ["N", 0.6622, 0.6719, 0.0145], ["N", 0.8314, 0.0068, 0.0131], ["N", 0.6664, 0.1701, 0.0142], ["N", 0.8248, 0.5017, 0.0143], ["N", 0.9956, 0.8351, 0.0136], ["N", 0.9943, 0.3355, 0.0145], ["Ga", 0.1661, 0.6678, 0.0565], ["Ga", 0.3329, 0.9987, 0.0556], ["Ga", 0.1665, 0.1677, 0.0568], ["Ga", 0.3323, 0.5005, 0.0568], ["Ga", 0.5008, 0.8342, 0.0571], ["Ga", 0.4993, 0.3329, 0.0563], ["Ga", 0.6662, 0.6676, 0.0571], ["Ga", 0.8329, 0.0015, 0.0563], ["Ga", 0.6671, 0.1672, 0.0563], ["Ga", 0.8314, 0.4995, 0.0568], ["Ga", 0.0003, 0.8335, 0.0564], ["Ga", 0.9988, 0.3328, 0.0569], ["N", 0.0, 0.5, 0.0707], ["N", 0.1667, 0.8333, 0.0707], ["N", 0.0, 0.0, 0.0707], ["N", 0.1667, 0.3333, 0.0707], ["N", 0.3333, 0.6667, 0.0707], ["N", 0.3333, 0.1667, 0.0707], ["N", 0.5, 0.5, 0.0707], ["N", 0.6667, 0.8333, 0.0707], ["N", 0.5, 0.0, 0.0707], ["N", 0.6667, 0.3333, 0.0707], ["N", 0.8333, 0.6667, 0.0707], ["N", 0.8333, 0.1667, 0.0707], ["Ga", 0.0, 0.5, 0.1135], ["Ga", 0.1667, 0.8333, 0.1135], ["Ga", 0.0, 0.0, 0.1135], ["Ga", 0.1667, 0.3333, 0.1135], ["Ga", 0.3333, 0.6667, 0.1135], ["Ga", 0.3333, 0.1667, 0.1135], ["Ga", 0.5, 0.5, 0.1135], ["Ga", 0.6667, 0.8333, 0.1135], ["Ga", 0.5, 0.0, 0.1135], ["Ga", 0.6667, 0.3333, 0.1135], ["Ga", 0.8333, 0.6667, 0.1135], ["Ga", 0.8333, 0.1667, 0.1135], ["N", 0.1667, 0.6667, 0.1275], ["N", 0.3333, 1.0, 0.1275], ["N", 0.1667, 0.1667, 0.1275], ["N", 0.3333, 0.5, 0.1275], ["N", 0.5, 0.8333, 0.1275], ["N", 0.5, 0.3333, 0.1275], ["N", 0.6667, 0.6667, 0.1275], ["N", 0.8333, 1.0, 0.1275], ["N", 0.6667, 0.1667, 0.1275], ["N", 0.8333, 0.5, 0.1275], ["N", 0.0, 0.8333, 0.1275], ["N", 1.0, 0.3333, 0.1275], ["Ga", 0.1667, 0.6667, 0.1702], ["Ga", 0.3333, 1.0, 0.1702], ["Ga", 0.1667, 0.1667, 0.1702], ["Ga", 0.3333, 0.5, 0.1702], ["Ga", 0.5, 0.8333, 0.1702], ["Ga", 0.5, 0.3333, 0.1702], ["Ga", 0.6667, 0.6667, 0.1702], ["Ga", 0.8333, 1.0, 0.1702], ["Ga", 0.6667, 0.1667, 0.1702], ["Ga", 0.8333, 0.5, 0.1702], ["Ga", 0.0, 0.8333, 0.1702], ["Ga", 1.0, 0.3333, 0.1702], ["N", 0.0, 0.5, 0.1842], ["N", 0.1667, 0.8333, 0.1842], ["N", 0.0, 0.0, 0.1842], ["N", 0.1667, 0.3333, 0.1842], ["N", 0.3333, 0.6667, 0.1842], ["N", 0.3333, 0.1667, 0.1842], ["N", 0.5, 0.5, 0.1842], ["N", 0.6667, 0.8333, 0.1842], ["N", 0.5, 0.0, 0.1842], ["N", 0.6667, 0.3333, 0.1842], ["N", 0.8333, 0.6667, 0.1842], ["N", 0.8333, 0.1667, 0.1842], ["Ga", 0.0, 0.5, 0.227], ["Ga", 0.1667, 0.8333, 0.227], ["Ga", 0.0, 0.0, 0.227], ["Ga", 0.1667, 0.3333, 0.227], ["Ga", 0.3333, 0.6667, 0.227], ["Ga", 0.3333, 0.1667, 0.227], ["Ga", 0.5, 0.5, 0.227], ["Ga", 0.6667, 0.8333, 0.227], ["Ga", 0.5, 0.0, 0.227], ["Ga", 0.6667, 0.3333, 0.227], ["Ga", 0.8333, 0.6667, 0.227], ["Ga", 0.8333, 0.1667, 0.227], ["N", 0.1667, 0.6667, 0.241], ["N", 0.3333, 1.0, 0.241], ["N", 0.1667, 0.1667, 0.241], ["N", 0.3333, 0.5, 0.241], ["N", 0.5, 0.8333, 0.241], ["N", 0.5, 0.3333, 0.241], ["N", 0.6667, 0.6667, 0.241], ["N", 0.8333, 1.0, 0.241], ["N", 0.6667, 0.1667, 0.241], ["N", 0.8333, 0.5, 0.241], ["N", 0.0, 0.8333, 0.241], ["N", 1.0, 0.3333, 0.241], ["H", 0.3333, 1.0, 0.2633], ["H", 0.1667, 0.1667, 0.2633], ["H", 0.3333, 0.5, 0.2633], ["H", 0.5, 0.8333, 0.2633], ["H", 0.6667, 0.6667, 0.2633], ["H", 0.6667, 0.1667, 0.2633], ["H", 0.8333, 0.5, 0.2633], ["H", 0.0, 0.8333, 0.2633], ["H", 1.0, 0.3333, 0.2633], ["Hf", 0.4712, 0.321, 0.9439], ["Al", 0.2055, 0.3155, 0.7201], ["N", 0.4446, 0.7123, 0.8078], ["Hf", 0.0489, 0.0032, 0.751], ["O", 0.2389, 0.512, 0.843], ["O", 0.9977, 0.0071, 0.6549], ["Al", 0.6102, 0.0408, 0.7762], ["Al", 0.8189, 0.2177, 0.8213], ["O", 0.1245, 0.0569, 0.9065], ["O", 0.7023, 0.849, 0.9571], ["O", 0.2367, 0.861, 0.8134], ["O", 0.0678, 0.8456, 0.7052], ["N", 0.4029, 0.0812, 0.7025], ["Hf", 0.261, 0.7098, 0.8273], ["Al", 0.4491, 0.7213, 0.7683], ["O", 0.9657, 0.4957, 0.9616], ["Al", 0.2875, 0.9888, 0.7883], ["Al", 0.2373, 0.757, 0.9365], ["N", 0.6301, 0.3006, 0.9585], ["O", 0.9272, 0.5163, 0.8572], ["O", 0.0119, 0.6543, 0.7445], ["Al", 0.0406, 0.7796, 0.8572], ["Al", 0.0484, 0.2507, 0.7769], ["O", 0.8667, 0.394, 0.7117], ["N", 0.1117, 0.8089, 0.9533], ["O", 0.4056, 0.424, 0.8074], ["N", 0.1978, 0.2516, 0.759], ["O", 0.9056, 0.5559, 0.9105], ["O", 0.1466, 0.3769, 0.9601], ["O", 0.5407, 0.6403, 0.8553], ["O", 0.4631, 0.8058, 0.6998], ["N", 0.334, 0.4289, 0.9035], ["Hf", 0.8626, 0.3221, 0.6732], ["N", 0.6963, 0.5437, 0.7151], ["Al", 0.9409, 0.6338, 0.9456], ["O", 0.7108, 0.2167, 0.7623], ["Al", 0.8344, 0.6355, 0.7441], ["O", 0.6758, 0.1113, 0.704], ["O", 0.68, 0.8198, 0.6494], ["N", 0.2004, 0.3444, 0.6542], ["Al", 0.088, 0.5658, 0.765], ["O", 0.8583, 0.8117, 0.7489], ["Al", 0.6514, 0.667, 0.943], ["O", 0.0252, 0.9618, 0.7924], ["Al", 0.7706, 0.8996, 0.765], ["N", 0.19, 0.8462, 0.6543], ["O", 0.0039, 0.2709, 0.8129], ["Hf", 0.3195, 0.5287, 0.9399], ["Al", 0.8916, 0.5349, 0.8155], ["O", 0.893, 0.6938, 0.8305], ["Hf", 0.0898, 0.3186, 0.8548], ["N", 0.3486, 0.7134, 0.9609], ["O", 0.213, 0.7206, 0.7002], ["N", 0.028, 0.5034, 0.6563], ["Al", 0.9595, 0.9592, 0.8815], ["O", 0.9256, 0.7801, 0.8861], ["Hf", 0.6205, 0.8506, 0.8343], ["Al", 0.6264, 0.9285, 0.7141], ["Al", 0.5207, 0.4705, 0.7317], ["Al", 0.1813, 0.7995, 0.7342], ["O", 0.5303, 0.4763, 0.6542], ["O", 0.3827, 0.3676, 0.7058], ["Al", 0.3527, 0.8956, 0.8777], ["N", 0.4902, 0.515, 0.9602], ["N", 0.173, 0.7351, 0.8678], ["Al", 0.4938, 0.8493, 0.9374], ["Al", 0.5002, 0.5819, 0.8915], ["N", 0.2247, 0.9764, 0.7506], ["Al", 0.353, 0.8215, 0.6715], ["Al", 0.4081, 0.5504, 0.8276], ["Al", 0.9029, 0.8668, 0.8203], ["O", 0.6514, 0.5842, 0.9079], ["N", 0.2964, 0.1545, 0.959], ["Al", 0.6837, 0.4971, 0.6759], ["O", 0.4238, 0.2403, 0.904], ["Al", 0.811, 0.9595, 0.6663], ["O", 0.5168, 0.709, 0.9184], ["Al", 0.4137, 0.124, 0.7415], ["Al", 0.3641, 0.3468, 0.6674], ["Al", 0.3519, 0.2904, 0.7833], ["Al", 0.9981, 0.3708, 0.9412], ["Al", 0.854, 0.0212, 0.9441], ["O", 0.865, 0.1981, 0.8566], ["N", 0.6723, 0.3152, 0.6605], ["O", 0.7922, 0.5313, 0.7778], ["N", 0.8668, 0.1489, 0.654], ["Al", 0.2636, 0.239, 0.8954], ["N", 0.8481, 0.1869, 0.9541], ["O", 0.3789, 0.0662, 0.8628], ["O", 0.489, 0.986, 0.6543], ["N", 0.3794, 0.8851, 0.9152], ["Hf", 0.7786, 0.5568, 0.8785], ["O", 0.5668, 0.0028, 0.9611], ["Al", 0.8237, 0.1749, 0.8934], ["O", 0.0773, 0.949, 0.8481], ["O", 0.3264, 0.1801, 0.6523], ["Hf", 0.8594, 0.2296, 0.7337], ["N", 0.6041, 0.8951, 0.7548], ["O", 0.8029, 0.6573, 0.9595], ["O", 0.6792, 0.0471, 0.8118], ["O", 0.0058, 0.2621, 0.7016], ["O", 0.8653, 0.034, 0.905], ["O", 0.6309, 0.375, 0.8667], ["O", 0.457, 0.0453, 0.7732], ["O", 0.1567, 0.5805, 0.92], ["Al", 0.6655, 0.1691, 0.9425], ["O", 0.828, 0.9135, 0.8514], ["Hf", 0.218, 0.0215, 0.6828], ["Al", 0.5566, 0.1339, 0.6797], ["O", 0.9923, 0.3415, 0.9006], ["Al", 0.0446, 0.1827, 0.6712], ["O", 0.7837, 0.9447, 0.7034], ["N", 0.4994, 0.3123, 0.7583], ["O", 0.2333, 0.488, 0.7048], ["O", 0.8411, 0.6297, 0.656], ["O", 0.0642, 0.5805, 0.8031], ["N", 0.9039, 0.0919, 0.7589], ["Al", 0.6738, 0.3481, 0.7765], ["Al", 0.2489, 0.0969, 0.843], ["Al", 0.0494, 0.5622, 0.8886], ["O", 0.992, 0.0028, 0.9597], ["Hf", 0.0317, 0.6893, 0.6767], ["O", 0.7704, 0.345, 0.8114], ["N", 0.6594, 0.1628, 0.9024], ["O", 0.4533, 0.8552, 0.853], ["O", 0.7418, 0.8285, 0.8009], ["N", 0.1914, 0.2173, 0.8582], ["N", 0.273, 0.6984, 0.7545], ["Al", 0.1421, 0.0013, 0.9427], ["O", 0.3219, 0.6639, 0.652], ["O", 0.4551, 0.5967, 0.7426], ["Al", 0.5385, 0.2057, 0.8824], ["Al", 0.1913, 0.4999, 0.6678], ["Al", 0.3339, 0.6532, 0.72], ["O", 0.3085, 0.14, 0.8066], ["O", 0.1406, 0.1407, 0.7012], ["O", 0.0226, 0.3837, 0.7588]]}, "definitions": "The barrier for holes is the channel's valence edge less the insulator's, and that for electrons is the insulator's conduction edge less the channel's. By our own rule, the glass's valence edge passes over one filled level for every 20 anions, which in oxides usually puts it 0.2 to 0.7 eV under the highest, and with nitrogen can put it further. Its conduction edge passes over up to as many empty levels that are spread over fewer than ten atoms.", "run_times": ["r²SCAN and HSE06 on the channel's crystal (4 atoms): 11 s on 16 vCPUs (Intel Xeon).", "melt, quench and vibrations of the glass with PET-MAD, 6 runs (122 atoms): 2,250 to 2,827 s each on 4 vCPUs (AMD EPYC).", "r²SCAN relaxation of the glass in the DFT code, 6 runs (122 atoms): 107 to 563 s each on 16 vCPUs (AMD EPYC, Intel Xeon).", "levels of the glass in the DFT code, once with HSE06 and twice with dielectric-dependent PBE0, 6 runs (122 atoms): 237 to 898 s each on 16 vCPUs (AMD EPYC, Intel Xeon).", "melt and quench of the insulator on the channel with PET-MAD, 10 runs (305 atoms): 1,563 to 2,465 s each on 16 vCPUs (AMD EPYC).", "r²SCAN relaxation of the stack in the DFT code, 10 runs (395 atoms): 376 to 1,058 s each on 16 vCPUs (AMD EPYC, Intel Xeon)."]}